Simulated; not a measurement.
{"material": "amorphous Zr₈₁Co₁₉", "nominal_atomic_percent": {"Co": 19.0, "Zr": 81.0}, "how_its_cells_were_made": "The learned potential PET-OMat-S 1.0 cooled 6 melts of about 100 atoms (starting temperature 1800 to 2000 K) at 14 to 16 K/ps, with its pressure corrected to DFT's, to 45% of their starting temperature, and then to 300 K in a few ps. VASP, in r²SCAN at one k-point, with collinear spin from a ferromagnetic start, then relaxed each glass's atoms and volume at 0 K. So fast a quench leaves more disorder than a real glass has, and the composition may really crystallise or unmix.", "cell": "Number 2 of 5. One cell's values scatter about the glass's.", "atoms_in_the_cell": {"Co": 20, "Zr": 83}, "structure": {"method": "A learned potential's quench, relaxed in r²SCAN by VASP.", "cubic_cell_side_angstrom": 12.837, "positions_angstrom": {"Co": [[1.65, 11.11, 5.62], [6.75, 0.53, 10.52], [11.02, 0.14, 6.19], [3.6, 7.79, 5.45], [10.03, 5.47, 6.83], [9.65, 1.51, 8.14], [11.03, 12.65, 11.74], [2.51, 2.0, 4.51], [6.01, 12.31, 6.41], [7.69, 8.69, 12.75], [0.04, 12.71, 0.83], [2.06, 4.32, 2.97], [11.52, 7.14, 1.63], [5.55, 1.69, 12.6], [8.51, 9.07, 4.53], [1.95, 9.22, 12.7], [1.59, 0.81, 9.61], [6.81, 4.49, 8.6], [8.95, 4.05, 12.0], [4.69, 10.62, 2.85]], "Zr": [[4.78, 5.75, 9.6], [8.03, 6.69, 4.67], [5.68, 8.45, 3.81], [5.88, 1.78, 4.83], [7.46, 10.53, 1.57], [7.09, 1.36, 8.05], [6.34, 4.62, 3.6], [7.76, 4.02, 6.34], [2.26, 11.49, 1.09], [1.38, 8.67, 6.45], [12.2, 3.54, 9.02], [1.04, 5.5, 10.42], [0.5, 3.61, 4.92], [4.87, 3.37, 7.73], [4.59, 4.71, 12.76], [8.54, 9.25, 9.49], [4.08, 8.51, 8.41], [3.35, 12.53, 3.87], [3.36, 10.5, 10.98], [10.88, 2.92, 6.47], [5.95, 8.39, 10.87], [12.18, 4.61, 2.25], [2.98, 1.3, 12.58], [4.24, 0.67, 9.88], [9.25, 4.2, 9.08], [3.65, 4.07, 5.1], [10.93, 6.03, 4.41], [6.45, 3.01, 10.7], [1.9, 11.39, 8.28], [4.55, 9.13, 0.85], [9.33, 3.57, 3.86], [7.13, 3.42, 0.89], [4.14, 10.35, 5.93], [12.01, 10.75, 6.63], [1.29, 8.54, 9.43], [9.66, 7.45, 11.95], [10.6, 2.38, 0.97], [2.98, 3.34, 10.48], [9.98, 11.05, 4.27], [6.32, 11.21, 11.62], [9.38, 5.35, 1.51], [1.04, 1.7, 2.19], [1.29, 7.22, 1.37], [9.96, 1.98, 10.85], [0.71, 0.66, 6.01], [5.35, 6.29, 6.33], [9.65, 10.47, 12.15], [6.75, 9.05, 6.53], [5.29, 12.62, 1.35], [7.97, 1.08, 2.63], [8.67, 0.98, 5.5], [1.44, 6.48, 4.37], [12.31, 9.92, 1.03], [0.18, 1.92, 11.59], [8.06, 0.54, 12.69], [4.14, 2.61, 2.32], [6.77, 11.42, 4.35], [7.7, 6.75, 8.3], [1.7, 4.2, 0.4], [2.49, 5.93, 7.61], [11.39, 4.77, 11.92], [3.18, 7.25, 11.63], [12.64, 7.97, 11.76], [11.27, 1.28, 3.85], [6.72, 6.83, 1.33], [1.88, 2.83, 7.75], [3.77, 0.73, 6.77], [11.16, 6.89, 9.33], [9.54, 8.44, 2.22], [8.85, 11.22, 7.06], [11.9, 0.41, 8.82], [12.5, 5.95, 6.93], [11.35, 10.02, 9.58], [0.15, 11.66, 3.58], [2.48, 9.36, 3.39], [3.91, 6.23, 2.62], [10.04, 8.28, 6.6], [5.88, 11.17, 8.64], [0.54, 11.63, 11.26], [10.46, 12.21, 1.54], [7.31, 5.78, 11.35], [8.97, 12.28, 9.77], [12.2, 8.78, 4.02]]}}, "density": {"method": "The volume that VASP's r²SCAN gave after the learned potential's quench.", "known_error": "Against 31 measured amorphous metals it was 3% high on average, and its root-mean-square error in a change was 9%.", "g_per_cm3": 6.87}}